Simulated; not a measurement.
{"property": "migration barrier of a dopant or an impurity", "host": "Cu2O", "host_structure": "cuprite", "guest": "Sb", "defect": "interstitial Sb", "charge": 1, "unpaired_electrons": 0, "choice_of_charge": "A rough first look in r²SCAN tried the charges +5, +3, +1 and −1, and set aside +5, for which it had no lowest form that held its carriers. This one was taken as the lowest of the rest over part of the gap. It needn't be the stable one at a given Fermi level.", "definition": "The highest point of the lowest path that was found on which the guest can travel without end in at least one direction, counted from the defect's lowest form (a form is a relaxed local minimum), at a fixed charge and spin. As for diffusion in equilibrium, the path needn't pass through that form, though a guest that starts there has to get out of it first. The guest may take a host atom's site while that atom stays beside it (within 3.3 Å for the lowest form, unless the path has a lower one, and about 4.7 Å on the way, or 0.3 Å more in the larger cell). It leaves out the energy to form the defect, and any trapping at others.", "method": "Plane-wave PAW DFT in our DFT code, on the host's r²SCAN lattice, with the supercell fixed and all atoms free. Forms were relaxed from many starts and joined by climbing-image elastic bands, in r²SCAN at 420 eV, in 96 sites with one mean-value k-point. The search then went on from its low forms and hops in 192 sites with one mean-value k-point. In all it took 368 relaxations and 330 bands in r²SCAN. r²SCAN's barrier is from single points on the deciding structures, at 520 eV with 2×2×2 k-points. HSE06's adds to each of those the change from r²SCAN to HSE06 in the 96-site cell, where both relaxed the forms and the bands. HSE06 had no search of its own. The barrier has no spin polarisation. Single points at 420 eV, with the searches' k-points, then tested the lowest form and the highest saddle against r²SCAN's triplet and, if that lay under 2.5 eV above, against a start with opposite spins. Warnings about magnetism can come from those. A charged cell has a uniform background, and no correction, which would nearly cancel in a barrier. There is no zero-point, thermal, spin–orbit or added dispersion term.", "known_errors": "Against measured barriers of interstitials, r²SCAN missed 13 in covalent semiconductors, mostly silicon, by 0.11 eV on average (at worst 0.75 too low); 5 of H, Li and He in TiO₂, SnO₂ and In₂O₃ by 0.42 eV on average (at worst 1.15 too low); and 10 loosely measured ones, most in nitrides, by 0.43 eV on average (at worst 1.15 too low). HSE06 did about as well. None was of a halogen or in HfO₂, ZrO₂ or Al₂O₃, and a measured barrier can include trapping or be along a harder direction. The search can miss a lower form or path. A second one, with other random starts and twice the effort, moved 3 of 97 barriers by over 0.1 eV. VASP, on the same structures, came within 0.02 eV of 18 r²SCAN barriers of closed-shell defects in hosts with a gap, on average, and 0.11 at worst.", "doubts": ["Some of these results are doubtful; see the notes after them."], "migration_barrier_eV": {"r2SCAN": 0.57, "HSE06": 0.38}, "r2SCAN_barrier_is_for_travel": "in all three dimensions", "directions": {"about": "These are r²SCAN's as relaxed, and those by extent count from form A. Directions and planes are in the conventional cell, and stand for their equivalents, which together may span more dimensions than one path does. All but the lowest had a lighter search, and so are upper bounds.", "r2SCAN_barriers_by_extent_of_travel_eV": {"in all three dimensions": 0.59}, "if_it_never_rests_on_a_host_site": {"r2SCAN_barrier_eV": 0.74, "from_a_form_whose_r2SCAN_energy_is_eV": 0.0, "which_is": "Sb 0.6 Å from a site of Cu, with a displaced Cu atom 2.9 Å from it. Nearest to the guest are 1 O at 1.96 Å and 1 O at 2.32 Å."}}, "path": {"about": "Structures and energies here are r²SCAN's as relaxed, before the final single points, and energies count from form A. A letter stands for all of a form's copies by symmetry, and a hop may be taken either way. Up to five of the lowest forms are listed, with those on the path. Other atoms than those named may lie well off their sites.", "forms": {"A": {"r2SCAN_energy_eV": 0.0, "is": "Sb 0.6 Å from a site of Cu, with a displaced Cu atom 2.9 Å from it. Nearest to the guest are 1 O at 1.96 Å and 1 O at 2.32 Å."}, "B": {"r2SCAN_energy_eV": -0.02, "is": "Sb 0.5 Å from a site of Cu, with a displaced O atom 1.9 Å from it, and a host atom on another element's site. Nearest to the guest are 1 O at 1.94 Å and 2 O at 2.20 Å."}, "C": {"r2SCAN_energy_eV": 0.02, "is": "Sb 0.8 Å from a site of Cu, with a displaced Cu atom 2.7 Å from it. Nearest to the guest are 1 O at 1.97 Å and 1 O at 2.40 Å."}, "D": {"r2SCAN_energy_eV": 0.1, "is": "Sb between the sites, with a displaced O atom 2.4 Å from it. Nearest to the guest are 1 O at 2.41 Å and 6 Cu at 2.41 to 2.76 Å."}, "E": {"r2SCAN_energy_eV": 0.11, "is": "Sb 0.9 Å from a site of Cu, with a displaced Cu atom 2.5 Å from it. Nearest to the guest are 1 O at 1.96 Å."}, "F": {"r2SCAN_energy_eV": 0.11, "is": "Sb 0.5 Å from a site of Cu, with a displaced Cu atom 2.4 Å from it. Nearest to the guest are 2 O at 2.21 to 2.33 Å and 1 Cu at 2.38 Å."}, "G": {"r2SCAN_energy_eV": 0.3, "is": "Sb 0.7 Å from a site of O, with a displaced O atom 2.1 Å from it. Nearest to the guest are 1 O at 2.15 Å and 4 Cu at 2.36 to 2.68 Å."}, "H": {"r2SCAN_energy_eV": 0.37, "is": "Sb 0.4 Å from a site of Cu, with a displaced Cu atom 2.7 Å from it. Nearest to the guest are 2 O at 2.26 Å and 2 Cu at 2.67 to 2.70 Å."}}, "hops": [{"hop": 1, "between": ["F", "D"], "largest_moves": "Sb by 1.1 Å and O by 1.1 Å", "r2SCAN_energies_along_it_eV": [0.06, 0.19, 0.26, 0.42, 0.22, 0.12, 0.11]}, {"hop": 2, "between": ["F", "H"], "largest_moves": "Cu by 1.9 Å, Cu by 1.5 Å and Sb by 0.8 Å", "r2SCAN_energies_along_it_eV": [0.06, 0.11, 0.27, 0.31, 0.35, 0.39, 0.37]}, {"hop": 3, "between": ["D", "G"], "largest_moves": "O by 1.1 Å and Sb by 0.6 Å", "r2SCAN_energies_along_it_eV": [0.1, 0.18, 0.59, 0.45, 0.32, 0.3], "is_the_highest": true}, {"hop": 4, "between": ["G", "G"], "largest_moves": "Cu by 1.1 Å", "r2SCAN_energies_along_it_eV": [0.3, 0.34, 0.41, 0.34, 0.3]}], "a_sequence_of_hops_that_repeats": [1, 2, 2, 1, 3, 4, 3], "at_the_highest_saddle": "Nearest to the guest are 1 O at 2.24 Å and 4 Cu at 2.41 to 2.70 Å.", "in_HSE06": "Its value is from another path than this one, which comes close in r²SCAN."}, "other_spins_with_energies_over_this_lowest_form": [{"unpaired_electrons": 2, "lowest_form_eV": {"r2SCAN": 0.01}, "top_of_its_path_eV": {"r2SCAN": 0.58}}], "r2SCAN_as_relaxed_by_sites_in_the_supercell_eV": {"96": 0.59, "192": 0.61, "96, for the larger cell's form and saddle": 0.54}, "structures": {"about": "The cells are the host's r²SCAN ones. The atoms are those within 4.5 Å of the guest, in Å from it, as r²SCAN relaxed them. The saddle needn't lie beside the lowest form.", "space_group": "Pn-3m (224)", "conventional_cell_ang": [[4.246, 0.0, 0.0], [0.0, 4.246, 0.0], [0.0, 0.0, 4.246]], "supercell_ang": [[8.491, 8.491, 8.491], [-8.491, 8.491, -8.491], [-8.491, 8.491, 8.491]], "lowest_form": ["Sb 0.00 0.00 0.00", "O 0.87 -0.73 -1.60", "O -1.07 1.25 -1.64", "Cu 0.34 -1.79 1.92", "Cu 1.83 0.14 1.92", "Cu 0.00 2.34 1.67", "Cu -2.32 0.17 1.69", "Cu 2.29 -1.72 0.63", "Cu -2.15 -1.93 -0.62", "Cu 2.10 2.25 -0.56", "O -1.14 1.25 2.67", "Cu -2.16 2.33 -0.64", "Cu 2.12 -2.04 -1.66", "O -3.23 -0.92 0.49", "Cu -2.12 0.24 -2.76", "O 1.07 3.33 0.52", "O -1.05 -2.88 -1.77", "Cu -0.04 2.28 -2.74", "Cu -0.11 -1.94 -3.13", "O 3.07 1.15 -1.68", "Cu -0.05 0.19 3.72", "Cu 2.12 0.27 -3.08", "Cu 0.05 -3.89 -0.68", "O -1.04 -2.92 2.55", "Cu 4.06 0.02 -0.61", "O 3.16 1.29 2.63", "Cu -4.32 0.13 -0.56", "O 1.07 -0.88 -4.20", "Cu 0.05 4.44 -0.54"], "highest_saddle": ["Sb 0.00 0.00 0.00", "O 1.96 1.08 -0.09", "Cu -0.19 -0.62 -2.33", "Cu -0.08 2.35 0.78", "Cu 2.42 -0.43 0.81", "Cu 1.37 1.26 -1.96", "Cu -2.64 -0.77 0.79", "Cu -0.45 -2.77 0.75", "Cu -0.44 -0.72 2.88", "O -1.57 -1.82 1.89", "Cu -2.40 1.43 -1.50", "O -3.45 0.40 -0.39", "Cu 1.75 -2.64 -1.57", "O -1.56 -1.88 -2.75", "O -1.55 2.73 1.93", "Cu 1.80 1.68 2.76", "O 0.69 -3.64 -0.43", "O 0.72 0.49 3.69", "O -1.38 2.51 -2.60", "Cu -0.31 3.55 -1.52", "O 2.92 -1.85 1.84", "Cu -0.33 1.48 -3.76", "Cu -2.53 -2.82 -1.53", "Cu -2.55 1.53 2.87", "O 2.84 -1.59 -2.63", "Cu 1.82 -0.55 -3.79", "Cu 3.94 -0.60 -1.53", "Cu 1.91 3.78 0.70", "Cu 3.97 1.65 0.69", "Cu 1.75 -2.83 2.84", "O 2.96 2.76 1.81"]}, "notes_on_the_results": {"doubts": ["The lowest form's or the saddle's largest moves, in the smaller cell and then in HSE06, add up to over 0.8 Å, so HSE06's value is less sure.", "In HSE06, in the smaller cell, the end of a hop relaxed to below the form that HSE06's barrier counts from, so that barrier may be too low by about 0.2 eV."]}, "warnings_in_any_run_including_those_set_aside": {"cutoff_below_recommended": "The cutoff of 420 eV is below the recommended 500 eV.", "barrier_in_doubt": "The path is highest at an end point, so it has no barrier, to the accuracy of force_tolerance.", "neb_end_point": "The first end point has a residual force of 0.423 eV/Å, so the barrier from this end point is underestimated.", "changed_spin": "The magnetic moment of an atom or the cell changed by 0.1 Bohr magnetons between two SCF runs.", "lost_moment": "An atom or the cell lost its initial magnetic moment.", "neb_electronic_states": "The barrier may be based on energies from two different electronic states.", "changed_orbitals": "An atom's p, d or f electrons moved to other orbitals or atoms between two SCF runs.", "changed_order": "The magnetic order differs from the initial order or from that of an earlier SCF run."}, "run_times": ["a first look at one charge, with several r²SCAN relaxations side by side, in our DFT code (97 atoms): 533 s on 16 vCPUs (AMD EPYC).", "a stretch of the search, which is many r²SCAN relaxations and elastic bands, in our DFT code, 22 runs (97 to 193 atoms): 2,202 to 7,962 s each on 16 vCPUs (AMD EPYC, Intel Xeon).", "r²SCAN single point, in our DFT code, 6 runs (97 atoms): 21 to 41 s each on 16 vCPUs (AMD EPYC).", "r²SCAN single point, at the higher cutoff and on the finer mesh, in our DFT code, 15 runs (193 atoms): 345 to 1,031 s each on 16 vCPUs (AMD EPYC, Intel Xeon).", "relaxations in r²SCAN and then in HSE06, in our DFT code, 5 runs (97 atoms): 347 to 832 s each on 16 vCPUs (AMD EPYC, Intel Xeon).", "elastic bands in r²SCAN and then in HSE06, with their ends' relaxations, in our DFT code, 10 runs (97 atoms): 1,589 to 5,990 s each on 16 vCPUs (AMD EPYC, Intel Xeon).", "HSE06 single point, in our DFT code, 2 runs (97 atoms): 106 to 656 s each on 16 vCPUs (AMD EPYC, Intel Xeon).", "r²SCAN single points that test a closed shell against spin-polarised states, in our DFT code (193 atoms): 786 s on 16 vCPUs (AMD EPYC).", "r²SCAN and HSE06 single points that test a closed shell against spin-polarised states, in our DFT code, 2 runs (97 atoms): 710 to 1,762 s each on 16 vCPUs (AMD EPYC, Intel Xeon).", "a stretch of the search, which is many r²SCAN relaxations and elastic bands, in our DFT code, 6 runs (193 atoms): 1,721 to 7,451 s each on 32 vCPUs (Intel Xeon)."]}